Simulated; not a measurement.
{"material": "amorphous SiO₂/largely crystalline HfO₂ with an oxide layer of 75% Sc and 25% Ag", "family": "dipole layers between amorphous silica and largely crystalline hafnia", "design": {"dopant": "Sc", "codopant": "Ag", "share": 25}, "added_cations_1e14_per_cm2": {"Ag": 1.81, "Sc": 5.44}, "method": "Learned potentials made this structure. NEP89 quenched the two films, and PET-MAD relaxed them, and then, with every mass set to 25 u, melted the middle of the stack at 5000 K, held it at 3200 K for 4.5 ps, cooled it to 1400 K in 9 ps and then to 100 K, and relaxed it. r²SCAN at 500 eV (PAW, Γ point, dipole correction) then relaxed it for up to 12 steps, towards 0.12 eV/Å. Atoms tagged 0 stayed where the potentials put them, and those tagged 2 moved as one body. The undoped stacks' and crystalline oxides' values were calculated beforehand in the DFT code, with the same PAW files. A threshold shift is the vacuum step of a blank, which is the same stack with a layer of HfO₂, less this stack's.", "check_against_measurements": "This method missed its check: for six elements, differences between mean shifts were 0.32 V off, where 0.25 was allowed and predicting no change gives 0.44. That supports a large change's direction, and not its size. The other quantities are unchecked. No measured shift was compared for Ag. Measured with Sc alone, in other stacks: −0.05 V for a whole film of its oxide, with fixed charge taken out (Adachi et al., ECS Transactions 11(4), 157, 2007).", "limits": "There is no silicon channel, gate metal or fixed charge, and the layer was put at the interface by hand. The potentials have no explicit long-range electrostatics. PET-MAD's energies favour large dipoles more than r²SCAN's do, so it probably exaggerates differences between layers. The slab's free faces can set its gap. The melt's height is fixed by an assumed volume for each oxide, which the added thickness mostly repeats.", "note": "This is one small glass. Its step scatters from glass to glass by 0.6 to 1.2 V, depending on the layer, so only the mean of many is a prediction. A state's shares are as the DFT code divides it among the atoms, and another division would give other shares.", "zero_of_the_shifts": "The blank only adds HfO₂ to HfO₂, which should shift nothing, yet its vacuum step lies 0.26 ± 0.05 V from that of the stack with no layer, for an unknown cause. So the zero of these shifts is unsure by about that much, and those from the blank were mostly more negative than the measured ones.", "threshold_shift_of_all_cells_V": {"mean": -0.388, "standard_error": 0.074, "cells": 125, "mean_from_the_stack_with_no_layer": -0.122}, "r2SCAN": {"vacuum_step_hafnia_less_silica_eV": -0.78, "slab_gap_eV": 2.891, "highest_filled_state_shares": {"O": 0.67, "Si": 0.0, "Hf": 0.03, "Sc": 0.01, "Ag": 0.29}, "lowest_empty_state_shares": {"O": 0.36, "Si": 0.01, "Hf": 0.05, "Sc": 0.05, "Ag": 0.53}, "threshold_shift_V": -0.602, "largest_force_left_eV_per_angstrom": 0.069, "dopants": {"Ag": {"effective_coordination_number": 3.33, "oxygen_bond_angstrom": 2.326, "share_of_its_oxygens_on_Si": 0.33, "share_of_its_oxygens_on_Hf": 0.67}, "Sc": {"effective_coordination_number": 4.44, "oxygen_bond_angstrom": 2.028, "share_of_its_oxygens_on_Si": 0.22, "share_of_its_oxygens_on_Hf": 0.7}}, "Si_O_Si_bridges": 46, "oxygens_on_one_Si": 4, "O_O_bonds": 0}, "structure_from_the_learned_potentials": {"cell_angstrom": [10.5, 10.5, 29.0], "elements": "O O O O O O O O Si O Si O O O Si O Si O O Si O Si O O Si Si Si O O O Si O O O Si O Si O O O Si O O O O O O O O Si Si Si Si O Si O O O O Si O O Si O Si O Si O O O Si Si Hf O O Hf Hf O O O O Hf O O O O O Hf O Hf O O O O Hf O O Hf O Hf O Hf O O O O O O Hf O O O O Hf Hf Hf O Hf O O Hf O O O Hf O Hf O O O Hf Hf O O Hf O Hf O O O Hf O Hf O O Sc O Sc O O O O O Sc O O Ag Sc Sc Sc Ag O", "tags": "001010101101101100101000000111100101010101101000101000101111001110101011212122221212212111121121211212122211222212112122112122122122112111121211111111111111111111", "positions_angstrom": [[5.346, 7.885, 5.648], [6.791, 5.822, 6.049], [5.915, 0.206, 10.061], [0.037, 2.566, 6.864], [6.196, 4.038, 12.138], [3.437, 4.273, 8.283], [6.246, 6.578, 12.037], [1.665, 0.792, 5.896], [3.616, 8.971, 11.253], [7.36, 2.092, 10.815], [1.586, 2.216, 6.658], [7.226, 5.044, 9.976], [0.204, 9.233, 10.932], [2.336, 8.826, 7.394], [7.407, 0.806, 9.717], [2.106, 3.222, 10.494], [7.77, 0.373, 6.497], [4.191, 5.452, 6.024], [8.556, 5.41, 12.129], [1.474, 7.513, 7.871], [5.074, 1.651, 12.069], [8.383, 5.905, 6.318], [7.542, 0.557, 8.092], [5.347, 9.317, 7.844], [9.937, 8.491, 6.108], [5.214, 8.133, 8.959], [2.143, 9.734, 6.033], [1.18, 5.69, 14.05], [4.951, 8.825, 12.195], [3.903, 8.221, 9.859], [9.955, 0.129, 11.247], [5.153, 6.782, 8.044], [8.458, 3.424, 8.183], [1.623, 2.508, 13.318], [2.932, 2.97, 9.098], [3.401, 0.045, 10.937], [5.375, 6.476, 6.447], [7.552, 8.905, 12.344], [8.534, 5.994, 7.943], [2.339, 8.228, 11.869], [9.028, 3.075, 6.686], [9.451, 8.562, 14.203], [9.906, 4.954, 9.846], [8.937, 9.77, 6.198], [0.225, 6.688, 11.688], [9.098, 7.178, 5.572], [3.725, 9.862, 5.592], [1.899, 6.135, 7.091], [8.771, 0.087, 10.163], [8.52, 4.809, 9.054], [6.358, 8.129, 11.639], [2.922, 4.879, 6.852], [5.168, 9.394, 6.216], [10.449, 7.977, 7.563], [8.457, 9.621, 13.518], [0.84, 8.941, 5.329], [6.456, 8.13, 10.014], [0.456, 1.388, 11.111], [7.598, 10.096, 14.782], [1.203, 2.672, 11.763], [6.382, 10.398, 5.783], [2.355, 1.893, 8.044], [1.04, 7.872, 10.943], [4.292, 2.224, 9.603], [6.504, 2.447, 12.233], [8.192, 1.866, 5.989], [4.645, 1.055, 10.634], [2.261, 3.598, 6.06], [1.472, 7.327, 9.484], [8.988, 4.465, 5.834], [9.993, 5.283, 11.41], [7.031, 5.259, 11.573], [3.992, 2.348, 23.246], [4.41, 9.199, 17.976], [2.703, 4.101, 23.616], [5.576, 7.6, 18.435], [1.327, 4.1, 22.146], [0.205, 9.35, 21.849], [7.984, 5.843, 21.655], [7.979, 9.345, 21.655], [1.674, 9.253, 18.06], [3.989, 9.348, 23.246], [6.587, 4.13, 16.463], [5.458, 5.849, 21.848], [5.143, 7.598, 23.667], [6.997, 9.244, 17.938], [2.731, 9.348, 21.663], [5.608, 4.269, 18.332], [2.018, 2.404, 17.949], [5.627, 0.504, 18.156], [5.306, 0.505, 16.158], [7.949, 7.597, 23.607], [6.849, 0.523, 19.984], [7.237, 1.744, 17.754], [1.326, 7.601, 22.148], [1.597, 7.593, 20.026], [2.698, 0.598, 23.617], [3.022, 9.332, 19.576], [1.53, 4.132, 19.93], [3.995, 5.848, 23.244], [9.423, 0.507, 19.777], [6.578, 4.1, 22.141], [6.9, 5.985, 18.221], [10.389, 7.601, 23.671], [5.145, 4.099, 23.668], [2.701, 7.601, 23.619], [9.845, 7.214, 16.533], [4.12, 4.187, 19.832], [9.237, 9.348, 23.239], [2.734, 5.852, 21.662], [0.207, 2.35, 21.85], [5.453, 9.35, 21.851], [4.401, 5.918, 17.994], [9.239, 2.349, 23.239], [8.293, 9.368, 19.532], [0.508, 0.647, 18.158], [5.141, 0.6, 23.67], [3.175, 2.36, 19.566], [7.948, 0.601, 23.604], [10.388, 0.599, 23.668], [8.033, 5.562, 16.458], [9.32, 5.062, 18.123], [7.95, 4.102, 23.616], [6.987, 2.158, 13.718], [6.57, 0.6, 22.138], [7.981, 2.357, 21.655], [0.391, 7.705, 18.223], [0.21, 5.851, 21.855], [10.392, 4.098, 23.67], [1.639, 0.615, 19.921], [1.324, 0.6, 22.146], [9.239, 5.847, 23.241], [1.215, 0.678, 16.218], [1.53, 5.968, 18.005], [6.573, 7.6, 22.138], [4.14, 7.584, 19.889], [2.934, 5.892, 19.542], [7.183, 7.258, 15.989], [4.761, 2.438, 18.124], [2.733, 2.346, 21.664], [0.63, 4.052, 18.001], [5.455, 2.35, 21.85], [8.194, 2.107, 19.425], [0.908, 3.685, 16.032], [9.634, 9.529, 17.769], [8.317, 8.843, 16.226], [9.397, 7.607, 19.553], [5.951, 2.362, 15.505], [4.102, 2.742, 15.217], [7.047, 3.954, 19.844], [9.334, 0.236, 12.734], [0.131, 3.932, 12.034], [9.15, 5.148, 14.843], [8.232, 5.935, 19.656], [6.843, 7.692, 20.048], [9.904, 2.443, 18.322], [3.197, 10.218, 16.205], [0.274, 4.07, 14.207], [2.28, 2.275, 15.547], [10.29, 6.838, 14.617], [5.297, 10.2, 14.119], [4.159, 0.556, 19.679]]}, "structure_after_r2SCAN": {"cell_angstrom": [10.5, 10.5, 29.0], "elements": "O O O O O O O O Si O Si O O O Si O Si O O Si O Si O O Si Si Si O O O Si O O O Si O Si O O O Si O O O O O O O O Si Si Si Si O Si O O O O Si O O Si O Si O Si O O O Si Si Hf O O Hf Hf O O O O Hf O O O O O Hf O Hf O O O O Hf O O Hf O Hf O Hf O O O O O O Hf O O O O Hf Hf Hf O Hf O O Hf O O O Hf O Hf O O O Hf Hf O O Hf O Hf O O O Hf O Hf O O Sc O Sc O O O O O Sc O O Ag Sc Sc Sc Ag O", "tags": "001010101101101100101000000111100101010101101000101000101111001110101011212122221212212111121121211212122211222212112122112122122122112111121211111111111111111111", "positions_angstrom": [[5.346, 7.885, 5.648], [6.791, 5.822, 6.049], [5.875, 0.194, 10.038], [0.037, 2.566, 6.864], [6.56, 3.862, 12.349], [3.437, 4.273, 8.283], [6.236, 6.416, 12.028], [1.665, 0.792, 5.896], [3.673, 8.956, 11.298], [7.487, 1.992, 10.741], [1.586, 2.216, 6.658], [7.256, 4.955, 10.036], [0.242, 9.019, 10.741], [2.336, 8.826, 7.394], [7.405, 0.688, 9.714], [1.894, 3.239, 10.291], [7.77, 0.373, 6.497], [4.191, 5.452, 6.024], [8.662, 5.468, 12.151], [1.474, 7.513, 7.871], [5.244, 1.631, 12.103], [8.383, 5.905, 6.318], [7.542, 0.557, 8.092], [5.347, 9.317, 7.844], [9.937, 8.491, 6.108], [5.214, 8.133, 8.959], [2.143, 9.734, 6.033], [2.031, 5.381, 13.912], [5.034, 8.724, 12.197], [3.91, 8.28, 9.857], [9.96, -0.116, 11.131], [5.153, 6.782, 8.044], [8.458, 3.424, 8.183], [1.908, 2.195, 12.868], [2.932, 2.97, 9.098], [3.455, 0.04, 11.081], [5.375, 6.476, 6.447], [7.637, 8.633, 12.449], [8.534, 5.994, 7.943], [2.39, 8.182, 11.878], [9.028, 3.075, 6.686], [9.835, 8.029, 13.976], [9.902, 4.92, 9.873], [8.937, 9.77, 6.198], [0.485, 6.456, 11.743], [9.098, 7.178, 5.572], [3.725, 9.862, 5.592], [1.899, 6.135, 7.091], [8.645, -0.214, 10.203], [8.52, 4.809, 9.054], [6.417, 7.969, 11.652], [2.922, 4.879, 6.852], [5.168, 9.394, 6.216], [10.449, 7.977, 7.563], [8.804, 9.18, 13.51], [0.84, 8.941, 5.329], [6.461, 8.069, 10.025], [0.302, 1.245, 10.868], [8.211, 9.642, 14.917], [1.125, 2.489, 11.522], [6.382, 10.398, 5.783], [2.355, 1.893, 8.044], [1.143, 7.711, 10.928], [4.234, 2.254, 9.742], [6.748, 2.256, 12.232], [8.192, 1.866, 5.989], [4.672, 1.066, 10.723], [2.261, 3.598, 6.06], [1.556, 7.194, 9.456], [8.988, 4.465, 5.834], [10.072, 5.135, 11.457], [7.151, 5.15, 11.648], [5.014, 1.69, 23.157], [5.339, 8.54, 17.845], [3.725, 3.444, 23.527], [6.584, 6.957, 18.256], [2.348, 3.442, 22.058], [1.226, 8.693, 21.761], [9.006, 5.186, 21.567], [9.0, 8.687, 21.566], [2.581, 8.619, 17.997], [5.01, 8.69, 23.158], [7.503, 3.55, 16.349], [6.479, 5.191, 21.76], [6.164, 6.94, 23.579], [7.912, 8.683, 17.872], [3.752, 8.691, 21.575], [6.585, 3.624, 18.282], [2.942, 1.796, 17.875], [6.54, -0.117, 18.046], [5.978, 0.01, 16.125], [8.97, 6.939, 23.519], [7.82, -0.124, 19.916], [8.137, 1.165, 17.712], [2.347, 6.943, 22.059], [2.596, 6.947, 19.923], [3.719, -0.059, 23.529], [3.997, 8.657, 19.474], [2.521, 3.498, 19.829], [5.016, 5.19, 23.155], [10.389, -0.128, 19.729], [7.599, 3.442, 22.052], [7.863, 5.294, 18.183], [11.411, 6.943, 23.583], [6.166, 3.441, 23.58], [3.722, 6.944, 23.531], [10.743, 6.779, 16.326], [5.115, 3.553, 19.774], [10.259, 8.69, 23.15], [3.756, 5.194, 21.574], [1.228, 1.693, 21.761], [6.475, 8.693, 21.762], [5.375, 5.25, 17.889], [10.261, 1.692, 23.151], [9.242, 8.737, 19.455], [1.39, 0.016, 18.159], [6.162, -0.058, 23.582], [4.142, 1.734, 19.49], [8.969, -0.057, 23.515], [11.409, -0.058, 23.579], [8.92, 4.997, 16.342], [10.291, 4.541, 17.937], [8.972, 3.444, 23.528], [7.394, 1.67, 13.554], [7.592, -0.058, 22.05], [9.003, 1.7, 21.567], [1.319, 7.06, 18.07], [1.231, 5.194, 21.766], [11.413, 3.44, 23.581], [2.621, -0.014, 19.842], [2.346, -0.058, 22.057], [10.26, 5.19, 23.153], [1.999, 0.046, 16.187], [2.487, 5.352, 17.902], [7.595, 6.942, 22.049], [5.147, 6.935, 19.756], [3.927, 5.265, 19.438], [7.953, 6.703, 16.13], [5.662, 1.838, 18.017], [3.754, 1.688, 21.576], [1.547, 3.473, 17.925], [6.476, 1.693, 21.762], [9.125, 1.472, 19.376], [1.783, 3.126, 15.958], [10.523, 8.937, 17.708], [9.151, 8.322, 16.166], [10.386, 6.978, 19.44], [6.647, 1.847, 15.446], [4.83, 2.274, 15.108], [8.047, 3.306, 19.786], [9.588, -0.163, 12.691], [0.139, 3.744, 12.064], [10.023, 4.747, 14.676], [9.214, 5.323, 19.574], [7.84, 7.052, 19.925], [10.844, 1.874, 18.335], [3.895, 9.34, 16.073], [1.229, 3.697, 14.119], [3.158, 1.66, 15.818], [11.062, 6.483, 14.36], [5.742, 9.824, 14.105], [5.121, -0.085, 19.568]]}, "run_times": ["melt and quench of 2 cells with the learned potential PET-MAD, 64 runs (162 atoms): 1,986 to 4,595 s each on 4 vCPUs (AMD EPYC, Intel Xeon).", "r²SCAN relaxation, 125 runs (162 atoms): 136 to 668 s each on 16 vCPUs (AMD EPYC, Intel Xeon).", "HSE06 single point, 4 runs (162 atoms): 524 to 683 s each on 16 vCPUs (AMD EPYC)."]}